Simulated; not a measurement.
{"formula": "AgPb2MnCl8", "space_group": "P2/m", "property": "electric field gradients and quadrupole couplings", "method": {"name": "r²SCAN+U+rVV10 (U = 1.7 eV on Mn)", "program": "dft", "known_error": "In our tests on 74 crystals, none a known magnet or with a U, 83 quadrupole couplings lay typically 10% from the measured ones, but small ones can be far off, and in four salts with nearly degenerate d orbitals Fe's Mössbauer splittings were mostly 1.6 to 3 times too large."}, "notes": ["The gradients are for atoms at rest. Vzz is the tensor's principal value of largest size. A coupling is the size of eQVzz/h, for the isotope's tabulated quadrupole moment Q (Stone, IAEA, INDC(NDS)-0833, 2021). A site's number counts its element's sites in the structure's order.", "Spin–orbit coupling is left out, which can move the gradients at and beside Pb. In our tests it moved some heavy elements' by next to nothing, and Bi's in Bi₂Se₃ by over half.", "We haven't compared a gradient at Pb with measurement, so the known error doesn't cover it.", "The gradients are those of the magnetic state, whose order, uneven filling of the orbitals or slight distortion can give a site a gradient or an asymmetry that the structure's symmetry forbids. Where it makes a site's atoms differ, the largest is given. An NQR line leaves out the hyperfine field of that order, which would split it.", "The remaining notes are on the crystal's structure and ground state.", "r²SCAN+U+rVV10 can choose the wrong magnetic order, or give one to a crystal that really has none."], "caution": "Some of these results are doubtful; see the notes after them.", "structure": {"cell": {"a": 6.123, "b": 8.134, "c": 6.433, "beta": 90.2}, "sites": [["Ag", "1a", 0, 0, 0], ["Pb", "2l", 0.5, 0.2497, 0.5], ["Mn", "1b", 0, 0.5, 0], ["Cl", "2m", 0.2327, 0, 0.6858], ["Cl", "2n", 0.2367, 0.5, 0.6699], ["Cl", "4o", 0.2262, 0.2738, 0.1451]], "relaxed_in": "r²SCAN+U+rVV10 (U = 1.7 eV on Mn)", "starting_structure": "a calculated one from the Alexandria database"}, "values": {"sites": {"Ag": {"Vzz_1e21_V_per_m2": 3.7, "asymmetry": 0.47}, "Pb": {"Vzz_1e21_V_per_m2": 2.32, "asymmetry": 0.06}, "Mn": {"Vzz_1e21_V_per_m2": 1.01, "asymmetry": 0.79, "isotope": "55Mn", "quadrupole_coupling_size_MHz": 8.07, "highest_NQR_line_MHz": 2.21}, "Cl1": {"Vzz_1e21_V_per_m2": 14.0, "asymmetry": 0.54, "Vzz_axis": "towards a neighbouring Ag", "isotope": "35Cl", "quadrupole_coupling_size_MHz": 27.6, "highest_NQR_line_MHz": 14.5}, "Cl2": {"Vzz_1e21_V_per_m2": -9.91, "asymmetry": 0.53, "Vzz_axis": "at 78° to its shortest bond (to Mn)", "isotope": "35Cl", "quadrupole_coupling_size_MHz": 19.6, "highest_NQR_line_MHz": 10.2}, "Cl3": {"Vzz_1e21_V_per_m2": -10.4, "asymmetry": 0.77, "Vzz_axis": "at 84° to its shortest bond (to Mn)", "isotope": "35Cl", "quadrupole_coupling_size_MHz": 20.6, "highest_NQR_line_MHz": 11.3}}}, "ground_state": {"method": "r²SCAN+U+rVV10", "program": "dft", "energy_above_hull_meV_per_atom": 74, "magnetic_order": "antiferromagnetic"}, "notes_on_the_results": {"notes": ["By Löwdin's projections, Cl1's p orbital along the axis of Vzz holds 1.68 electrons, and the two across it 1.89 each on average; Cl2's p orbital along the axis of Vzz holds 1.95 electrons, and the two across it 1.77 each on average; Cl3's p orbital along the axis of Vzz holds 1.95 electrons, and the two across it 1.79 each on average. These counts move charge from anions to cations, so they compare only between sites with like neighbours, and to about 0.03 electron. In our tests such counts followed large changes of a gradient, but not always those of about 10%.", "At Ag, Pb and Mn, a coarser mesh of k-points may change the gradient by up to a quarter, or by 0.04 × 10²¹ V/m² where it is small.", "The remaining notes are on the crystal's structure and ground state.", "The electrons with a U may settle in several states, and this is the lowest that a search found in this cell.", "The ground state's Fermi level lies about 0.2 eV below a gap of about 3.2 eV, with 2 holes between them for every 24 atoms.", "The crystal comes out as a metal with its U, which suits insulators: a U favours moments, and an order of charges or orbitals that would open a gap can be missed."]}, "run_times": {"this_property": ["r²SCAN+U+rVV10 single point with electric field gradients, 2 runs (24 atoms, spin-polarised): 2.9 min (128 k-points) and 6.1 min (288 k-points) on 16 vCPUs (Intel Xeon).", "r²SCAN+U+rVV10 single point (24 atoms, 128 k-points, spin-polarised): 3.8 min on 16 vCPUs (Intel Xeon).", "Together these used 3.4 vCPU-hours."]}}